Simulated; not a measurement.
{"formula": "Pb2VO(SeO3)3", "space_group": "P2_1/c", "property": "relaxed structure and formation energy", "method": {"name": "r²SCAN+U (U = 1 eV on V)", "program": "dft", "known_error": "On oxides and halides with a U in our tests, it missed measured formation enthalpies by 0.03 eV per atom and volumes by 1% on average. Its competing phases and elements may have used any of our builds. Put on one zero, their energies agreed within 0.13 meV per atom in nine of ten, but about one magnetic run in fifty ended in another state."}, "notes": ["A learned potential took the relaxation's first steps, and DFT finished it. No distortion of lower symmetry was looked for, except any that an order of spins or orbitals brings, so the crystal may be unstable against one.", "The values with spin–orbit coupling rest on a further run, with no atom moved and the spins started along c. All the others leave it out. In our tests on four compounds of Pb, formation energies lay 0.12 eV per atom below measured enthalpies on average without the coupling, and 0.03 below with it.", "The hull is built from a list of measured and predicted phases of these elements, in the same method. Most of those were relaxed by a learned potential and then loosely by DFT, which in a few left the potential's cell as it was.", "The energies of the metals with a U, and of O₂, F₂ and Cl₂, each have a shift that is fitted to measured formation enthalpies.", "A label such as Pb1 counts that element's sites, in the structure's order.", "The formation energy is relative to fcc Pb, V's fitted energy, trigonal Se and O₂'s fitted energy.", "Our list of phases has no other structure of this formula, so none was compared.", "In our tests on six oxides and oxyhalides of Ti or V with one d electron, the gap in r²SCAN with a U was 0.1 to 0.7 eV too narrow in three, but about 0.8 too wide in the three whose measured gaps are only 0.1 to 0.2 eV.", "r²SCAN+U can choose the wrong magnetic order, or give one to a crystal that really has none.", "A U can give moments to a compound with one d electron that really has none, as it does the metal SrVO₃, and VO₂, whose ions really pair."], "caution": "Some of these results are doubtful; see the notes after them.", "structure": {"cell": {"a": 5.195, "b": 16.151, "c": 12.417, "beta": 113.81}, "sites": [["Pb", "4e", 0.0663, 0.0078, 0.3164], ["Pb", "4e", 0.2977, 0.5876, 0.562], ["V", "4e", 0.3199, 0.6936, 0.0634], ["Se", "4e", 0.0365, 0.2089, 0.7906], ["Se", "4e", 0.3137, 0.1474, 0.5847], ["Se", "4e", 0.4018, 0.1259, 0.1557], ["O", "4e", 0.0069, 0.1147, 0.4692], ["O", "4e", 0.011, 0.1105, 0.8371], ["O", "4e", 0.1384, 0.7334, 0.4728], ["O", "4e", 0.1438, 0.0519, 0.095], ["O", "4e", 0.2517, 0.7461, 0.2007], ["O", "4e", 0.3174, 0.2428, 0.9102], ["O", "4e", 0.3197, 0.5706, 0.3445], ["O", "4e", 0.3556, 0.0719, 0.6839], ["O", "4e", 0.4327, 0.1176, 0.2976], ["O", "4e", 0.4317, 0.617, 0.9644]], "relaxed_in": "r²SCAN+U (U = 1 eV on V)", "before_relaxation": {"source": "a calculated one from the Materials Project", "space_group": "P2_1/c", "cell": {"a": 5.293, "b": 16.336, "c": 12.604, "beta": 114.36}, "sites": [["Pb", "4e", 0.0637, 0.0095, 0.3167], ["Pb", "4e", 0.2971, 0.5861, 0.5664], ["V", "4e", 0.3183, 0.6926, 0.0596], ["Se", "4e", 0.0372, 0.2089, 0.795], ["Se", "4e", 0.316, 0.1461, 0.5866], ["Se", "4e", 0.4009, 0.1262, 0.157], ["O", "4e", 0.0054, 0.1132, 0.4712], ["O", "4e", 0.0163, 0.1089, 0.8391], ["O", "4e", 0.1329, 0.7363, 0.4623], ["O", "4e", 0.1422, 0.0518, 0.0966], ["O", "4e", 0.2519, 0.7485, 0.1938], ["O", "4e", 0.3234, 0.2414, 0.9152], ["O", "4e", 0.3228, 0.5708, 0.3442], ["O", "4e", 0.3588, 0.0709, 0.6871], ["O", "4e", 0.4324, 0.1178, 0.2997], ["O", "4e", 0.4343, 0.6139, 0.9635]]}}, "values": {"formation_energy_eV_per_atom": -1.4, "energy_above_hull_meV_per_atom": 0, "band_gap_eV": 2.07, "gap_is_direct": false, "least_direct_gap_eV": 2.09, "density_g_per_cm3": 6.01, "volume_Å3_per_atom": 14.89, "magnetic_order": "ferromagnetic", "kind_of_order_is_decided_in_this_method": false, "net_moment_μB_per_formula_unit": 1.0, "formation_energy_with_spin_orbit_eV_per_atom": -1.355, "band_gap_with_spin_orbit_eV": 2.04, "dimensions_of_bonding": 3, "is_polar": false, "nearest_neighbours_Å": {"V–O": 1.64, "Se–O": 1.68, "Pb–O": 2.4}, "neighbours": {"Pb1": "6 O at 2.41 to 2.87 Å [1 more O at 3.02 Å]", "Pb2": "6 O at 2.40 to 2.95 Å [2 more O at 3.14 to 3.16 Å]", "V": "6 O (1 at 1.64 and 5 at 1.99 to 2.08 Å) [VO₆ octahedron, uneven bonds, angles 79 to 105°]", "Se1, Se2 and Se3": "3 O at 1.68 to 1.74 Å [SeO₃ trigonal pyramid]", "O1, O9 and O10": "1 Se at 1.71 to 1.74 Å, 1 V at 1.99 to 2.08 Å (Se–O–V 113 to 125°) and 1 Pb at 2.67 to 2.87 Å", "O2 and O4": "1 Se at 1.72 Å and 2 Pb at 2.40 to 2.61 Å", "O3": "1 V at 1.64 Å and 1 Pb at 2.59 Å (V–O–Pb 111°)", "O5 and O6": "1 Se at 1.70 to 1.71 Å and 1 V at 2.05 to 2.06 Å (Se–O–V 133 to 135°)", "O7 and O8": "1 Se at 1.68 to 1.70 Å and 2 Pb (1 at 2.41 to 2.54 and 1 at 2.76 to 2.95 Å)"}, "shortest_distances_of_other_pairs_Å": {"Pb–V": 3.54}, "lowest_mixture_of_other_formulas": [{"formula": "Pb4V2O4(Se2O5)(SeO3)4", "space_group": "Fdd2", "share_of_atoms": 0.902, "formation_energy_eV_per_atom": -1.389, "structure_is_from": "the Materials Project"}, {"formula": "Pb2V2O7", "space_group": "P2_1/c", "share_of_atoms": 0.043, "formation_energy_eV_per_atom": -2.102, "structure_is_from": "the Materials Project"}, {"formula": "PbSeO3", "space_group": "P2_1/m", "share_of_atoms": 0.039, "formation_energy_eV_per_atom": -1.206, "structure_is_from": "the Materials Project"}, {"formula": "Se", "share_of_atoms": 0.016}], "energy_above_that_mixture_meV_per_atom": -9}, "notes_on_the_results": {"notes": ["The lowest orders that were compared lie within 1 meV per magnetic atom of each other, so in this method the crystal would order only below about 10 K, if at all, unless other pairs of spins couple more strongly.", "Through its 6 O, Pb1 shares corners with 3 Pb (Pb–O–Pb 101 to 120°), 3 V and 6 Se. Through its 6 O, Pb2 shares an edge with 1 Pb, and corners with 3 Pb (Pb–O–Pb 101 to 120°), 1 V and 5 Se. Through its 6 O, V shares corners with 4 Pb and 5 Se. Through its 3 O, Se1 shares corners with 2 Pb and 2 V. Through its 3 O, Se2 shares corners with 4 Pb and 2 V. Through its 3 O, Se3 shares corners with 5 Pb and 1 V.", "The relaxed crystal is itself among the listed phases, one from the Materials Project, and the Materials Project or the COD lists a sample in its space group.", "The magnetic order is undecided, since the lowest states are too close to rank with confidence.", "The gap depends on the order: in r²SCAN+U and on the same k-points, another state, with opposed spins and no net moment, has a gap that is 0.05 eV wider.", "Occupations of the d shells' natural orbitals, out of 1 for each spin, with U = 1 eV on V: V, majority 0.98, 0.37, 0.29, 0.28, 0.23 and minority 0.32, 0.23, 0.21 × 2, 0.08.", "The electrons with a U may settle in several states, and this is the lowest that a search found in this cell.", "The band gap is indirect, from the zone-boundary point k = (0.5, 0, 0) to a point near k = (0.33, 0, −0.48). At their nearest, the two edges' k-points lie 0.28 Å⁻¹ apart. Both edges of the gap belong to the majority spin. The least direct gap within one spin lies at a point near k = (0.4, 0, −0.6). Here k is in the reciprocal axes of the conventional cell."]}, "run_times": {"relaxation_and_ground_state": ["The learned potential PET-OMat, first guess at the structure, which DFT may not use (64 atoms): 11 s on 4 vCPUs (AMD EPYC).", "r²SCAN+U single point, 23 runs: from 10 s (64 atoms, 6 k-points, spin-polarised, light settings) to 4.2 min (64 atoms, 48 k-points, spin-polarised) on 16 vCPUs, summing to 17 min.", "r²SCAN+U search for the lowest filling of the orbitals, 2 runs (64 atoms, 4 k-points, spin-polarised, light settings): 21 to 55 s each on 16 vCPUs (AMD EPYC).", "r²SCAN+U relaxation (64 atoms, 12 k-points, spin-polarised, 9 steps): 53 s on 16 vCPUs (AMD EPYC).", "r²SCAN+U single point with band energies, 4 runs (64 atoms, spin-polarised): from 34 s (6 k-points, bands at 18 k-points) to 83 s (48 k-points, bands at 41 k-points) on 16 vCPUs (AMD EPYC), summing to 4.0 min.", "r²SCAN+U+SOC single point with band energies (64 atoms, 6 k-points, bands at 18 k-points): 2.0 min on 16 vCPUs (AMD EPYC).", "Together these used 6.8 vCPU-hours."]}}